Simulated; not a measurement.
{"formula": "Y2TiSnO7", "space_group": "Imma", "property": "large polarons", "method": {"name": "r²SCAN, by Fröhlich's model and Feynman's solution of it, from the band masses, the Born charges and the vibrations at Γ", "program": "dft", "known_error": "In our tests on six simple semiconductors and halides, the electrons' coupling lay within 20% of the value that follows from measurements in five (listed by Devreese, arXiv:cond-mat/0004497) and was half of it in CuCl (whose measured phonon we took from memory), and holes, edges of d or f bands and compounds of Pb, Bi or Po weren't tested."}, "notes": ["The values leave out spin–orbit coupling.", "The remaining notes are on the crystal's structure and ground state.", "In a wide-gap oxide of Ti, V, Nb, Ta, Mo or W, the gap in r²SCAN is typically 0 to 15% below the measured edge of absorption, by our tests."], "values": {"electron_frohlich_coupling": null, "electron_polaron_binding_meV": null, "electron_polaron_mass_m_e": null, "hole_frohlich_coupling": null, "hole_polaron_binding_meV": null, "hole_polaron_mass_m_e": null, "mean_longitudinal_polar_phonon_meV": null}, "structure": {"cell": {"a": 7.226, "b": 7.263, "c": 10.255}, "sites": [["Y", "4a", 0, 0, 0], ["Y", "4c", 0.25, 0.25, 0.25], ["Ti", "4b", 0, 0, 0.5], ["Sn", "4d", 0.25, 0.25, 0.75], ["O", "4e", 0, 0.25, 0.1265], ["O", "4e", 0, 0.25, 0.4303], ["O", "4e", 0, 0.25, 0.8435], ["O", "16j", 0.2039, 0.0354, 0.6246]], "relaxed_in": "r²SCAN", "starting_structure": "a calculated one from the Materials Project"}, "ground_state": {"method": "r²SCAN", "program": "dft", "energy_above_hull_meV_per_atom": 10, "magnetic_order": "none"}, "notes_on_the_results": {"notes": ["A vibration at Γ is imaginary, at 87i cm⁻¹, so the crystal would distort. That vibration's kinetic energy is 89% Ti. The model can't be solved with that vibration. ε∞, which doesn't depend on the vibrations, is 4.60."]}, "run_times": {"this_property": ["r²SCAN DFPT Γ-point phonons, permittivity and Born charges with their ground state (22 atoms, 48 k-points, further k-points of its own for the field's response): 52 s on 16 vCPUs (AMD EPYC).", "r²SCAN single point with band energies, 2 runs (22 atoms, 48 k-points, bands at 56 k-points): 6 s each on 16 vCPUs (AMD EPYC).", "Together these used 17 vCPU-minutes."]}}